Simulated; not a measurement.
{"formula": "Sc6MnCo5", "space_group": "Immm", "property": "electric field gradients and quadrupole couplings", "method": {"name": "r²SCAN", "program": "dft", "known_error": "In our tests on 74 crystals, none a known magnet or with a U, 83 quadrupole couplings lay typically 10% from the measured ones, but small ones can be far off, and in four salts with nearly degenerate d orbitals Fe's Mössbauer splittings were mostly 1.6 to 3 times too large."}, "notes": ["The gradients are for atoms at rest. Vzz is the tensor's principal value of largest size. A coupling is the size of eQVzz/h, for the isotope's tabulated quadrupole moment Q (Stone, IAEA, INDC(NDS)-0833, 2021). A site's number counts its element's sites in the structure's order.", "The gradients are those of the magnetic state, whose order, uneven filling of the orbitals or slight distortion can give a site a gradient or an asymmetry that the structure's symmetry forbids. Where it makes a site's atoms differ, the largest is given. An NQR line leaves out the hyperfine field of that order, which would split it.", "The remaining notes are on the crystal's structure and ground state.", "r²SCAN puts the magnetic metals Cr, Fe and Co too low in energy beside many of their compounds, so one that has been made can seem unstable, most of all where that element is among its competing phases.", "r²SCAN can give a metal moments that are too large, or that the real one lacks, and can choose the wrong order."], "caution": "Some of these results are doubtful; see the notes after them.", "values": {"sites": {"Sc1": {"Vzz_1e21_V_per_m2": -0.92, "asymmetry": 0.79, "Vzz_axis": "along c", "isotope": "45Sc", "quadrupole_coupling_size_MHz": 4.91, "highest_NQR_line_MHz": 0.982}, "Sc2": {"Vzz_1e21_V_per_m2": 0.69, "asymmetry": 0.03, "Vzz_axis": "along its bonds to Co and Mn", "isotope": "45Sc", "quadrupole_coupling_size_MHz": 3.65, "highest_NQR_line_MHz": 0.781}, "Mn": {"Vzz_1e21_V_per_m2": 0.75, "asymmetry": 0.75, "isotope": "55Mn", "quadrupole_coupling_size_MHz": 5.97, "highest_NQR_line_MHz": 1.64}, "Co1": {"Vzz_1e21_V_per_m2": -0.8, "asymmetry": 0.77, "isotope": "59Co", "quadrupole_coupling_size_MHz": 8.08, "highest_NQR_line_MHz": 1.62}, "Co2": {"Vzz_1e21_V_per_m2": 0.71, "asymmetry": 0.32, "isotope": "59Co", "quadrupole_coupling_size_MHz": 7.17, "highest_NQR_line_MHz": 1.52}, "Co3": {"Vzz_1e21_V_per_m2": null}}}, "structure": {"cell": {"a": 4.488, "b": 6.379, "c": 13.483}, "sites": [["Sc", "4g", 0, 0.2623, 0], ["Sc", "8l", 0, 0.2441, 0.3288], ["Mn", "2b", 0, 0.5, 0.5], ["Co", "2c", 0.5, 0.5, 0], ["Co", "4i", 0, 0, 0.1602], ["Co", "4j", 0.5, 0, 0.3326]], "relaxed_in": "r²SCAN", "starting_structure": "a calculated one from the Alexandria database"}, "ground_state": {"method": "r²SCAN", "program": "dft", "energy_above_hull_meV_per_atom": 13, "magnetic_order": "ferromagnetic"}, "notes_on_the_results": {"notes": ["In 10²¹ V/m², Vzz comes out as +0.27 (asymmetry 0.26) at Co3. That isn't given as a value, since it changes much with the k-points.", "At Mn, Co1 and Co2, a coarser mesh of k-points may change the gradient by up to a quarter, or by 0.04 × 10²¹ V/m² where it is small."]}, "run_times": {"this_property": ["r²SCAN single point with electric field gradients, 2 runs (12 atoms, spin-polarised): 53 s (480 k-points) and 89 s (960 k-points) on 16 vCPUs (AMD EPYC)."]}}